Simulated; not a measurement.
{"formula": "VRu2Ir", "space_group": "Ama2", "property": "electric field gradients and quadrupole couplings", "method": {"name": "r²SCAN", "program": "dft", "known_error": "These runs use the DFT code's usual PAW data, as the ground state did."}, "notes": ["The gradients are for atoms at rest. Vzz is the tensor's principal value of largest size. A coupling is the size of eQVzz/h, for the isotope's tabulated quadrupole moment Q (Stone, IAEA, INDC(NDS)-0833, 2021). A site's number counts its element's sites in the structure's order.", "Spin–orbit coupling is left out, which can move the gradients at and beside Ir. In our tests it moved some heavy elements' by next to nothing, and Bi's in Bi₂Se₃ by over half.", "The gradients are those of the magnetic state, whose order, uneven filling of the orbitals or slight distortion can give a site a gradient or an asymmetry that the structure's symmetry forbids. Where it makes a site's atoms differ, the largest is given. An NQR line leaves out the hyperfine field of that order, which would split it.", "The remaining notes are on the crystal's structure and ground state.", "r²SCAN can give a metal moments that are too large, or that the real one lacks, and can choose the wrong order."], "caution": "Some of these results are doubtful; see the notes after them.", "structure": {"cell": {"a": 4.262, "b": 9.391, "c": 5.423}, "sites": [["V", "4b", 0.25, 0.1679, 0], ["Ru", "4b", 0.25, 0.169, 0.4985], ["Ru", "4b", 0.25, 0.4139, 0.7467], ["Ir", "4b", 0.25, 0.4145, 0.2511]], "relaxed_in": "r²SCAN", "starting_structure": "a calculated one from the Open Quantum Materials Database"}, "values": {"sites": {"V": {"Vzz_1e21_V_per_m2": -1.7, "asymmetry": 0.2, "isotope": "51V", "quadrupole_coupling_size_MHz": 2.14, "highest_NQR_line_MHz": 0.456}, "Ru1": {"Vzz_1e21_V_per_m2": 1.01, "asymmetry": 0.67, "isotope": "101Ru", "quadrupole_coupling_size_MHz": 11.3, "highest_NQR_line_MHz": 3.15}, "Ru2": {"Vzz_1e21_V_per_m2": -1.14, "asymmetry": 0.76, "isotope": "101Ru", "quadrupole_coupling_size_MHz": 12.7, "highest_NQR_line_MHz": 3.5}, "Ir": {"Vzz_1e21_V_per_m2": -2.27, "asymmetry": 0.8, "Vzz_axis": "along a", "isotope": "191Ir", "quadrupole_coupling_size_MHz": 44.9, "highest_NQR_line_MHz": 24.7}}}, "ground_state": {"method": "r²SCAN", "program": "dft", "energy_above_hull_meV_per_atom": 26, "magnetic_order": "ferromagnetic"}, "notes_on_the_results": {"notes": ["By Löwdin's projections in the DFT code, Ir's d orbitals hold 7.87 electrons, and dxy + dx²−y² − (dxz + dyz)/2 − dz² is +0.02, with z along the axis of Vzz. These counts move charge from anions to cations, so they compare only between sites with like neighbours, and to about 0.03 electron. A positive imbalance makes Vzz more positive, but uneven p orbitals, which aren't counted, often outweigh it.", "The gradient at Ir is less sure than the known error says.", "At V, Ru1 and Ru2, a coarser mesh of k-points may change the gradient by up to a quarter, or by 0.04 × 10²¹ V/m² where it is small.", "The remaining notes are on the crystal's structure and ground state.", "Another structure of this formula, one from OQMD in space group P1, lies 20 meV per atom below the crystal."]}, "run_times": {"this_property": ["r²SCAN single point with electric field gradients (8 atoms, 3,510 k-points, spin-polarised): 93 s on 16 vCPUs (Intel Xeon).", "r²SCAN single point with electric field gradients on a coarser k-mesh as a check (8 atoms, 1,872 k-points, spin-polarised): 79 s on 16 vCPUs (Intel Xeon).", "r²SCAN single point (8 atoms, 864 k-points, spin-polarised): 54 s on 16 vCPUs (AMD EPYC).", "Together these used 60 vCPU-minutes."]}}